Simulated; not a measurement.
{"formula": "Cs2Pu3O8(SeO3)2", "space_group": "P-1", "property": "band gap", "method": {"name": "HSE06, without phonons or spin–orbit coupling", "program": "dft", "known_error": "We have no test on such magnets, and in our tests on four magnetic dioxides of actinides HSE06 missed the measured gap by 0.3 eV on average."}, "notes": ["The least direct gap is taken within one spin.", "Spin–orbit coupling, which is left out, splits a partly filled f shell, and may change this gap markedly.", "Coordinates of k are in the reciprocal axes of the conventional cell.", "The remaining notes are on the crystal's structure and ground state.", "A partly filled 5f shell has several states in r²SCAN, and a calculation can end in one that is up to 0.1 eV per atom above the lowest, with another gap and another ranking of the magnetic orders.", "r²SCAN puts the filled 5f levels of plutonium too high and the empty ones too low, so the real gap may be much wider than r²SCAN's, as it was by 1.5 to 2 eV in our tests of three dioxides.", "r²SCAN can choose the wrong magnetic order, or give one to a crystal that really has none."], "caution": "The crystal's structure or ground state is in some doubt; see the notes after the results.", "structure": {"cell": {"a": 6.924, "b": 7.654, "c": 8.723, "alpha": 112.08, "beta": 99.41, "gamma": 101.41}, "sites": [["Cs", "2i", 0.2825, 0.6597, 0.1938], ["Pu", "1a", 0, 0, 0], ["Pu", "2i", 0.4058, 0.8049, 0.7803], ["Se", "2i", 0.1451, 0.3167, 0.4315], ["O", "2i", 0.0374, 0.7133, 0.7429], ["O", "2i", 0.0705, 0.1845, 0.9267], ["O", "2i", 0.2768, 0.5542, 0.4962], ["O", "2i", 0.3135, 0.969, 0.0171], ["O", "2i", 0.281, 0.1851, 0.3143], ["O", "2i", 0.3683, 0.9756, 0.6954], ["O", "2i", 0.4336, 0.6231, 0.8552]], "relaxed_in": "r²SCAN", "starting_structure": "a guess, made by putting other elements into another crystal's structure, and relaxing or resizing it with learned potentials"}, "values": {"band_gap_eV": 2.74, "gap_type": "indirect", "valence_top_at": "Γ", "conduction_bottom_at": "zone-boundary point k = (0.5, 0, 0)", "least_direct_gap_eV": 2.81, "least_direct_gap_at": "Γ", "band_gap_with_spin_orbit_eV": null}, "ground_state": {"method": "r²SCAN", "program": "dft", "energy_above_hull_meV_per_atom": 0, "band_gap_eV": 1.14, "band_gap_with_spin_orbit_eV": 1.09, "magnetic_order": "ferromagnetic", "kind_of_order_is_decided_in_this_method": false}, "notes_on_the_results": {"notes": ["Both edges belong to the majority spin.", "HSE06 with spin–orbit coupling isn't set up here for magnets. The change that the coupling makes in r²SCAN would leave a gap of 2.69 eV, but what it does to this partly filled shell there needn't hold in HSE06.", "The remaining notes are on the crystal's structure and ground state.", "The crystal's relaxation moved far from the starting structure.", "The ground state's moments on plutonium are the spins alone, without the orbital moments that spin–orbit coupling brings. The real moments on plutonium, and their order, may be quite different, or they may vanish.", "The magnetic order is undecided, since the lowest states are too close to rank with confidence."]}, "run_times": {"this_property": ["HSE06 single point with band energies, 2 runs (21 atoms, 3×3×3 k-mesh, bands at 9 k-points, spin-polarised): 23 to 34 min each on 16 vCPUs (Intel Xeon).", "PBEsol+U single point, 2 runs (21 atoms, 8 k-points, spin-polarised): 41 s to 5.2 min each on 4 vCPUs (Intel Xeon).", "PBEsol+U search for the lowest filling of the orbitals (21 atoms, 8 k-points, spin-polarised, light settings): 9.7 min on 4 vCPUs (Intel Xeon).", "Together these used 16 vCPU-hours."]}}